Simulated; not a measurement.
{"material": "amorphous SiO₂/largely crystalline HfO₂ with an oxide layer of 50% Sr and 50% Y", "family": "dipole layers between amorphous silica and largely crystalline hafnia", "design": {"dopant": "Sr", "codopant": "Y", "share": 50}, "added_cations_1e14_per_cm2": {"Sr": 3.63, "Y": 3.63}, "method": "Learned potentials made this structure. NEP89 quenched the two films, and PET-MAD relaxed them, and then, with every mass set to 25 u, melted the middle of the stack at 5000 K, held it at 3200 K for 4.5 ps, cooled it to 1400 K in 9 ps and then to 100 K, and relaxed it. r²SCAN at 500 eV (PAW, Γ point, dipole correction) then relaxed it for up to 12 steps, towards 0.12 eV/Å. Atoms tagged 0 stayed where the potentials put them, and those tagged 2 moved as one body. The undoped stacks' and crystalline oxides' values were calculated beforehand in the DFT code, with the same PAW files. A threshold shift is the vacuum step of a blank, which is the same stack with a layer of HfO₂, less this stack's.", "check_against_measurements": "This method missed its check: for six elements, differences between mean shifts were 0.32 V off, where 0.25 was allowed and predicting no change gives 0.44. That supports a large change's direction, and not its size. The other quantities are unchecked. Measured with Sr alone, in other stacks: the most negative of five caps of unknown dose (Kirsch et al., Applied Physics Letters, 2008), whose shifts were 0.25 to 0.6 V in size (Sivasubramani et al., VLSI Symposium 2007). Measured with Y alone, in other stacks: −0.14 V for 0.1 nm of its oxide, and −0.22 V for 0.7 nm (Zheng et al., IEEE Transactions on Electron Devices, 2022).", "limits": "There is no silicon channel, gate metal or fixed charge, and the layer was put at the interface by hand. The potentials have no explicit long-range electrostatics. PET-MAD's energies favour large dipoles more than r²SCAN's do, so it probably exaggerates differences between layers. The slab's free faces can set its gap. The melt's height is fixed by an assumed volume for each oxide, which the added thickness mostly repeats.", "note": "This is one small glass. Its step scatters from glass to glass by 0.6 to 1.2 V, depending on the layer, so only the mean of many is a prediction. A state's shares are as the DFT code divides it among the atoms, and another division would give other shares.", "zero_of_the_shifts": "The blank only adds HfO₂ to HfO₂, which should shift nothing, yet its vacuum step lies 0.26 ± 0.05 V from that of the stack with no layer, for an unknown cause. So the zero of these shifts is unsure by about that much, and those from the blank were mostly more negative than the measured ones.", "threshold_shift_of_all_cells_V": {"mean": -0.611, "standard_error": 0.078, "cells": 128, "mean_from_the_stack_with_no_layer": -0.346}, "r2SCAN": {"vacuum_step_hafnia_less_silica_eV": -1.707, "slab_gap_eV": 4.384, "highest_filled_state_shares": {"O": 0.95, "Si": 0.0, "Hf": 0.04, "Sr": 0.0, "Y": 0.0}, "lowest_empty_state_shares": {"O": 0.46, "Si": 0.0, "Hf": 0.52, "Sr": 0.01, "Y": 0.01}, "threshold_shift_V": -0.118, "largest_force_left_eV_per_angstrom": 0.431, "dopants": {"Sr": {"effective_coordination_number": 6.23, "oxygen_bond_angstrom": 2.527, "share_of_its_oxygens_on_Si": 0.46, "share_of_its_oxygens_on_Hf": 0.71}, "Y": {"effective_coordination_number": 4.79, "oxygen_bond_angstrom": 2.22, "share_of_its_oxygens_on_Si": 0.53, "share_of_its_oxygens_on_Hf": 0.47}}, "Si_O_Si_bridges": 39, "oxygens_on_one_Si": 18, "O_O_bonds": 0}, "structure_from_the_learned_potentials": {"cell_angstrom": [10.5, 10.5, 29.0], "elements": "O Si O O O O O O Si Si O O O Si O O O Si O O Si O O O Si Si O Si Si Si Si O O O O O O Si Si O Si O Si O O O O O Si Si O O O Si O O O Si O O Si O Si O O Si Si O O O O O Hf O O O Hf O O O O O O O O O Hf O Hf O O O O O O O Hf O O O O O Hf O Hf O O O Hf O Hf Hf Hf O O O Hf O Hf Hf O O O Hf Hf O Hf O Hf O O Hf O O O Hf O Hf Hf Hf O Hf O O O O O O O Sr Sr O Sr O Y O O Y Sr Y O Y", "tags": "110000110001111101010001101100011000100010010101110001001001010101101000212111222211222212122122111221111212222212121111211221222122111112122111111111111111111111", "positions_angstrom": [[0.632, 4.492, 11.703], [0.842, 1.109, 9.29], [7.84, 9.416, 5.643], [8.157, 5.403, 7.432], [1.144, 0.239, 5.889], [3.814, 4.537, 5.63], [8.783, 3.257, 11.781], [6.856, 0.892, 9.642], [5.002, 1.686, 6.165], [2.759, 5.348, 6.593], [5.724, 2.92, 5.419], [4.036, 0.51, 17.989], [7.06, 8.884, 10.148], [3.953, 9.574, 14.019], [4.816, 4.03, 12.411], [4.169, 2.644, 14.72], [7.448, 3.324, 8.94], [9.521, 4.621, 11.426], [1.737, 1.59, 8.012], [5.099, 10.477, 13.313], [8.158, 5.497, 5.804], [0.932, 2.723, 5.691], [3.029, 6.828, 6.011], [9.231, 4.991, 9.844], [1.323, 4.919, 16.196], [9.995, 9.21, 8.695], [9.673, 8.69, 10.235], [1.564, 3.285, 11.186], [6.322, 9.556, 6.209], [4.019, 7.942, 6.627], [8.679, 4.283, 8.482], [5.078, 5.382, 10.025], [2.71, 5.901, 16.179], [1.177, 5.092, 6.491], [6.14, 9.698, 7.827], [0.122, 8.522, 5.646], [2.154, 2.252, 12.297], [4.744, 5.787, 8.489], [5.435, 4.437, 5.874], [9.903, 0.354, 8.744], [5.279, 3.569, 13.934], [5.652, 0.36, 5.548], [0.051, 3.935, 6.269], [6.599, 2.636, 13.919], [9.838, 3.474, 7.664], [5.145, 2.706, 10.205], [8.956, 8.503, 7.682], [1.691, 0.194, 10.329], [8.288, 9.066, 11.152], [6.253, 2.258, 9.056], [4.578, 7.365, 8.063], [5.369, 8.294, 5.795], [9.338, 4.465, 5.315], [8.879, 7.074, 13.376], [8.583, 6.984, 5.404], [2.973, 9.179, 6.536], [0.606, 2.5, 10.118], [1.333, 9.26, 6.493], [5.412, 1.902, 7.71], [2.911, 3.95, 10.558], [9.041, 8.372, 6.061], [4.646, 9.977, 10.006], [1.845, 1.586, 6.392], [8.625, 10.481, 11.84], [5.596, 4.886, 7.436], [4.49, 4.077, 10.837], [6.108, 9.951, 9.405], [3.397, 1.702, 5.982], [8.052, 8.032, 12.36], [3.217, 5.222, 8.175], [0.969, 8.95, 8.05], [6.674, 5.241, 5.175], [6.443, 7.757, 23.399], [9.341, 9.482, 20.15], [10.399, 6.019, 23.772], [1.246, 6.24, 19.625], [10.051, 7.783, 15.818], [1.215, 2.51, 19.602], [2.341, 9.515, 23.819], [5.146, 9.506, 23.768], [2.659, 4.26, 21.995], [10.44, 4.271, 21.809], [4.012, 9.53, 20.261], [8.422, 2.048, 16.192], [2.342, 6.009, 23.813], [7.915, 0.761, 22.008], [6.441, 0.758, 23.395], [7.587, 9.511, 23.825], [0.07, 4.288, 19.579], [10.446, 0.762, 21.812], [6.416, 9.25, 19.484], [10.391, 2.522, 23.763], [2.665, 0.76, 22.004], [0.059, 5.84, 15.94], [5.196, 7.752, 21.81], [7.918, 7.765, 22.014], [2.547, 9.672, 17.359], [3.899, 6.047, 20.18], [10.365, 1.093, 14.102], [5.189, 4.257, 21.802], [2.335, 2.514, 23.814], [4.452, 2.488, 20.039], [5.192, 0.579, 19.603], [8.959, 9.616, 16.064], [9.969, 0.808, 16.048], [10.448, 7.776, 21.819], [9.167, 2.508, 20.139], [7.912, 4.266, 22.002], [3.78, 6.009, 22.286], [7.582, 2.511, 23.814], [9.03, 6.015, 22.298], [1.192, 4.263, 23.392], [2.826, 6.06, 18.389], [5.195, 0.753, 21.807], [3.541, 7.928, 18.164], [5.144, 6.002, 23.764], [5.118, 7.799, 19.665], [9.294, 6.005, 20.199], [10.316, 7.637, 19.704], [4.534, 6.57, 15.416], [5.14, 2.51, 23.761], [4.168, 7.969, 14.07], [1.285, 8.562, 16.3], [1.197, 7.765, 23.402], [1.192, 0.764, 23.397], [6.794, 0.954, 18.308], [3.781, 9.51, 22.291], [7.587, 6.008, 23.823], [9.025, 2.515, 22.289], [1.483, 3.543, 15.43], [10.397, 9.523, 23.783], [3.776, 2.511, 22.284], [4.152, 4.616, 18.102], [9.344, 7.678, 17.908], [6.678, 3.696, 18.377], [8.215, 2.486, 18.23], [2.638, 10.1, 13.166], [6.437, 4.259, 23.39], [0.274, 0.763, 19.77], [9.034, 9.515, 22.303], [2.666, 7.762, 22.007], [5.386, 4.459, 19.649], [9.583, 0.801, 18.161], [6.357, 6.235, 19.409], [8.285, 6.901, 14.869], [1.303, 9.707, 19.036], [5.728, 7.225, 16.694], [5.466, 4.968, 14.749], [1.41, 4.582, 17.832], [7.619, 5.755, 17.15], [2.884, 2.606, 17.847], [3.704, 10.11, 15.55], [5.796, 1.015, 15.715], [10.283, 7.874, 13.75], [8.405, 1.758, 13.078], [9.36, 4.136, 18.066], [9.068, 5.741, 12.494], [8.122, 9.571, 18.255], [0.493, 9.711, 12.3], [2.165, 1.742, 14.449], [1.463, 0.882, 16.576], [3.679, 0.627, 11.427]]}, "structure_after_r2SCAN": {"cell_angstrom": [10.5, 10.5, 29.0], "elements": "O Si O O O O O O Si Si O O O Si O O O Si O O Si O O O Si Si O Si Si Si Si O O O O O O Si Si O Si O Si O O O O O Si Si O O O Si O O O Si O O Si O Si O O Si Si O O O O O Hf O O O Hf O O O O O O O O O Hf O Hf O O O O O O O Hf O O O O O Hf O Hf O O O Hf O Hf Hf Hf O O O Hf O Hf Hf O O O Hf Hf O Hf O Hf O O Hf O O O Hf O Hf Hf Hf O Hf O O O O O O O Sr Sr O Sr O Y O O Y Sr Y O Y", "tags": "110000110001111101010001101100011000100010010101110001001001010101101000212111222211222212122122111221111212222212121111211221222122111112122111111111111111111111", "positions_angstrom": [[0.578, 4.443, 11.731], [0.819, 1.132, 9.27], [7.84, 9.416, 5.643], [8.157, 5.403, 7.432], [1.144, 0.239, 5.889], [3.814, 4.537, 5.63], [8.88, 2.9, 11.61], [6.724, 0.914, 9.724], [5.002, 1.686, 6.165], [2.759, 5.348, 6.593], [5.724, 2.92, 5.419], [4.012, 0.414, 17.586], [7.02, 8.88, 10.075], [4.045, 9.438, 13.744], [4.823, 4.181, 12.435], [4.16, 2.696, 14.676], [7.448, 3.324, 8.94], [9.464, 4.375, 11.404], [1.737, 1.59, 8.012], [5.145, 10.457, 13.125], [8.158, 5.497, 5.804], [0.932, 2.723, 5.691], [3.029, 6.828, 6.011], [9.216, 4.93, 9.872], [1.348, 4.921, 15.758], [9.995, 9.21, 8.695], [9.635, 8.659, 10.208], [1.597, 3.36, 11.121], [6.322, 9.556, 6.209], [4.019, 7.942, 6.627], [8.679, 4.283, 8.482], [5.112, 5.446, 10.026], [2.714, 5.903, 15.758], [1.177, 5.092, 6.491], [6.14, 9.698, 7.827], [0.122, 8.522, 5.646], [2.29, 2.263, 12.104], [4.744, 5.787, 8.489], [5.435, 4.437, 5.874], [9.903, 0.354, 8.744], [5.285, 3.656, 13.938], [5.652, 0.36, 5.548], [0.051, 3.935, 6.269], [6.58, 2.704, 13.843], [9.838, 3.474, 7.664], [5.085, 2.801, 10.184], [8.956, 8.503, 7.682], [1.624, 0.181, 10.293], [8.213, 8.918, 11.12], [6.215, 2.296, 9.071], [4.578, 7.365, 8.063], [5.369, 8.294, 5.795], [9.338, 4.465, 5.315], [8.678, 6.797, 13.155], [8.583, 6.984, 5.404], [2.973, 9.179, 6.536], [0.678, 2.57, 10.035], [1.333, 9.26, 6.493], [5.412, 1.902, 7.71], [2.894, 4.178, 10.597], [9.041, 8.372, 6.061], [4.558, 9.873, 9.873], [1.845, 1.586, 6.392], [8.532, 10.217, 12.014], [5.596, 4.886, 7.436], [4.481, 4.182, 10.86], [6.056, 9.95, 9.386], [3.397, 1.702, 5.982], [7.871, 7.648, 12.058], [3.217, 5.222, 8.175], [0.969, 8.95, 8.05], [6.674, 5.241, 5.175], [6.44, 7.632, 22.912], [9.318, 9.363, 19.696], [10.397, 5.894, 23.285], [1.22, 6.101, 19.207], [9.894, 7.745, 15.425], [1.239, 2.386, 19.142], [2.339, 9.39, 23.332], [5.144, 9.382, 23.281], [2.657, 4.135, 21.508], [10.438, 4.146, 21.322], [4.0, 9.346, 19.726], [8.544, 1.796, 15.678], [2.339, 5.884, 23.326], [7.913, 0.636, 21.521], [6.439, 0.633, 22.908], [7.585, 9.386, 23.338], [0.064, 4.152, 19.112], [10.444, 0.637, 21.325], [6.443, 9.182, 19.217], [10.389, 2.397, 23.276], [2.663, 0.635, 21.517], [0.099, 5.894, 15.69], [5.194, 7.627, 21.323], [7.916, 7.64, 21.527], [2.516, 9.654, 16.957], [3.914, 5.983, 19.687], [10.523, 0.919, 13.833], [5.186, 4.132, 21.315], [2.333, 2.389, 23.327], [4.454, 2.388, 19.569], [5.196, 0.435, 19.184], [8.735, 9.488, 15.626], [10.121, 0.453, 15.712], [10.446, 7.651, 21.332], [9.187, 2.367, 19.635], [7.91, 4.141, 21.515], [3.777, 5.884, 21.798], [7.58, 2.386, 23.327], [9.028, 5.89, 21.811], [1.189, 4.138, 22.905], [2.784, 5.947, 18.0], [5.192, 0.628, 21.32], [3.409, 7.784, 17.507], [5.142, 5.878, 23.277], [5.204, 7.667, 19.02], [9.29, 5.873, 19.694], [10.324, 7.553, 19.263], [4.641, 6.674, 15.47], [5.138, 2.385, 23.274], [4.452, 7.863, 13.919], [0.902, 9.058, 15.738], [1.195, 7.64, 22.915], [1.19, 0.639, 22.91], [6.769, 0.835, 17.845], [3.779, 9.385, 21.804], [7.585, 5.883, 23.336], [9.023, 2.39, 21.802], [1.402, 3.635, 14.857], [10.395, 9.398, 23.296], [3.774, 2.386, 21.797], [4.267, 4.654, 17.598], [9.328, 7.596, 17.498], [6.735, 3.552, 17.948], [8.26, 2.317, 17.686], [2.726, 9.842, 12.867], [6.435, 4.134, 22.903], [0.278, 0.658, 19.314], [9.032, 9.39, 21.816], [2.664, 7.638, 21.52], [5.433, 4.34, 19.202], [9.56, 0.604, 17.729], [6.449, 6.064, 19.185], [8.115, 6.813, 14.684], [1.253, 9.509, 18.636], [5.837, 7.383, 16.893], [5.503, 5.029, 14.83], [1.47, 4.448, 17.37], [7.713, 5.652, 16.954], [3.027, 2.578, 17.442], [3.699, 9.929, 15.265], [5.769, 0.9, 15.432], [10.117, 7.582, 13.377], [8.39, 1.627, 13.126], [9.413, 3.954, 17.552], [8.768, 5.297, 12.558], [8.024, 9.416, 17.818], [0.507, 9.519, 12.178], [2.161, 1.782, 14.203], [1.543, 0.98, 16.333], [3.65, 0.576, 11.252]]}, "run_times": ["melt and quench of 2 cells with the learned potential PET-MAD, 64 runs (162 atoms): 1,998 to 7,492 s each on 4 vCPUs (AMD EPYC, Intel Xeon).", "r²SCAN relaxation, 128 runs (162 atoms): 122 to 1,138 s each on 16 vCPUs (AMD EPYC, Intel Xeon).", "HSE06 single point, 4 runs (162 atoms): 464 to 1,174 s each on 16 vCPUs (AMD EPYC, Intel Xeon)."]}